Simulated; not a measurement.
{"formula": "NbNi2Ir", "space_group": "Cmcm", "property": "Bader charges", "method": {"name": "r²SCAN, with Bader's analysis of the density", "program": "our DFT code", "known_error": "In our tests on over 100 crystals, our DFT code's and VASP's mean charges of an element differed by 0.01 e in the median, and by about 0.3 e at most, in perchlorates, where our DFT code's match a calculation with all the electrons."}, "notes": ["A Bader charge is not an oxidation state: in a salt it's usually smaller, and in an alloy it also counts how the atoms share the space.", "Our own script averages the atoms' charges, and gives any maximum of the density on a bond between two like atoms of a non-metal or metalloid to those atoms.", "Electrons between the atoms, as in an electride, count as an atom's unless the density has a maximum there.", "The values leave out spin–orbit coupling."], "values": {"mean_charges_e": {"Nb": 1.46, "Ni": -0.21, "Ir": -1.05}, "mean_basin_volumes_Å3": {"Nb": 11.8, "Ni": 11.3, "Ir": 17.8}}, "structure": {"cell": {"a": 5.306, "b": 9.175, "c": 4.287}, "sites": [["Nb", "4c", 0, 0.1677, 0.25], ["Ni", "8g", 0.2491, 0.4222, 0.25], ["Ir", "4c", 0, 0.661, 0.25]], "relaxed_in": "r²SCAN", "starting_structure": "a calculated one from the Open Quantum Materials Database"}, "ground_state": {"method": "r²SCAN", "program": "our DFT code", "energy_above_hull_meV_per_atom": 0, "magnetic_order": "none"}, "run_times": {"this_property": ["Our DFT code, r²SCAN single point with Bader charges (8 atoms, 864 k-points): 43 s on 4 vCPUs (AMD EPYC)."]}}